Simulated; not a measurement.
{"formula": "Ce2PtP2O", "space_group": "C2/m", "property": "electric field gradients and quadrupole couplings", "method": {"name": "r²SCAN", "program": "dft", "known_error": "In our tests on 74 crystals, none a known magnet or with a U, 83 quadrupole couplings lay typically 10% from the measured ones, but small ones can be far off, and in four salts with nearly degenerate d orbitals Fe's Mössbauer splittings were mostly 1.6 to 3 times too large."}, "notes": ["The gradients are for atoms at rest. Vzz is the tensor's principal value of largest size. A coupling is the size of eQVzz/h, for the isotope's tabulated quadrupole moment Q (Stone, IAEA, INDC(NDS)-0833, 2021). A site's number counts its element's sites in the structure's order.", "Spin–orbit coupling is left out, which can move the gradients at and beside Ce and Pt. In our tests it moved some heavy elements' by next to nothing, and Bi's in Bi₂Se₃ by over half.", "The gradients are those of the magnetic state, whose order, uneven filling of the orbitals or slight distortion can give a site a gradient or an asymmetry that the structure's symmetry forbids. Where it makes a site's atoms differ, the largest is given. An NQR line leaves out the hyperfine field of that order, which would split it.", "The remaining notes are on the crystal's structure and ground state.", "r²SCAN leaves the 4f electron of trivalent Ce at the Fermi level, which can make an insulator a metal. A partly filled 4f shell has several states in r²SCAN, and a calculation can end in one that is up to 0.1 eV per atom above the lowest.", "r²SCAN can give a metal moments that are too large, or that the real one lacks, and can choose the wrong order."], "caution": "Some of these results are doubtful; see the notes after them.", "structure": {"cell": {"a": 14.991, "b": 4.112, "c": 9.847, "beta": 129.62}, "sites": [["Ce", "4i", 0.1301, 0, 0.4532], ["Ce", "4i", 0.1734, 0, 0.1085], ["Pt", "4i", 0.4182, 0, 0.2051], ["P", "4i", 0.1426, 0, 0.7667], ["P", "4i", 0.4569, 0, 0.8596], ["O", "4i", 0.2708, 0, 0.4155]], "relaxed_in": "r²SCAN", "starting_structure": "a guess, made by putting other elements into another crystal's structure, and relaxing or resizing it with learned potentials"}, "values": {"sites": {"Ce1": {"Vzz_1e21_V_per_m2": null}, "Ce2": {"Vzz_1e21_V_per_m2": null}, "Pt": {"Vzz_1e21_V_per_m2": null}, "P1": {"Vzz_1e21_V_per_m2": -2.91, "asymmetry": 0.71}, "P2": {"Vzz_1e21_V_per_m2": 6.57, "asymmetry": 0.11}, "O": {"Vzz_1e21_V_per_m2": 0.46, "asymmetry": 0.88, "Vzz_axis": "towards a neighbouring Ce", "isotope": "17O", "quadrupole_coupling_size_MHz": 0.288, "highest_NQR_line_MHz": 0.078}}}, "ground_state": {"method": "r²SCAN", "program": "dft", "energy_above_hull_meV_per_atom": 11, "magnetic_order": "antiferromagnetic"}, "notes_on_the_results": {"notes": ["In 10²¹ V/m², Vzz comes out as +7.02 (asymmetry 0.34) at Ce1 and −4.7 (asymmetry 0.62) at Ce2. That isn't given as a value, since the f shell may be partly filled, and this calculation can't be relied on for which of its orbitals are filled.", "In 10²¹ V/m², Vzz comes out as +44.2 (asymmetry 0.30) at Pt. That isn't given as a value, since it's what is left of large parts that cancel, on which our codes have disagreed.", "By Löwdin's projections, O's p orbital along the axis of Vzz holds 1.61 electrons, and the two across it 1.62 each on average. These counts move charge from anions to cations, so they compare only between sites with like neighbours, and to about 0.03 electron. In our tests an imbalance of under 0.2 electron followed the gradient poorly.", "At P1 and P2, a coarser mesh of k-points may change the gradient by up to a quarter, or by 0.04 × 10²¹ V/m² where it is small.", "Where the asymmetry is near 1, Vzz's sign and axis say little."]}, "run_times": {"this_property": ["r²SCAN single point with electric field gradients, with its SCF unconverged, 4 runs (24 atoms, spin-polarised): from 13 min (200 k-points) to 48 min (448 k-points) on 16 vCPUs (Intel Xeon), summing to 99 min.", "r²SCAN single point with electric field gradients, 2 runs (24 atoms, spin-polarised): 49 min (200 k-points) and 4.3 h (448 k-points) on 32 vCPUs (Intel Xeon).", "r²SCAN single point, with its SCF unconverged (24 atoms, 240 k-points, spin-polarised): 17 min on 16 vCPUs (Intel Xeon).", "r²SCAN single point (24 atoms, 240 k-points, spin-polarised): 84 min on 32 vCPUs (Intel Xeon).", "Together these used 241 vCPU-hours."]}}